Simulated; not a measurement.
{"material": "amorphous SiO₂/largely crystalline HfO₂ with an oxide layer of 50% Ag and 50% Sr, at 10.9×10¹⁴ cations/cm²", "family": "thinner and thicker dipole layers between amorphous silica and largely crystalline hafnia", "design": {"dopant": "Ag", "codopant": "Sr", "share": 50, "cations": 12}, "added_cations_1e14_per_cm2": {"Ag": 5.44, "Sr": 5.44}, "method": "Learned potentials made this structure. NEP89 quenched the two films, and PET-MAD relaxed them, and then, with every mass set to 25 u, melted the middle of the stack at 5000 K, held it at 3200 K for 4.5 ps, cooled it to 1400 K in 9 ps and then to 100 K, and relaxed it. r²SCAN at 500 eV (PAW, Γ point, dipole correction) then relaxed it for up to 12 steps, towards 0.12 eV/Å. Atoms tagged 0 stayed where the potentials put them, and those tagged 2 moved as one body. The undoped stacks' and crystalline oxides' values were calculated beforehand in the DFT code, with the same PAW files. A threshold shift is the vacuum step of a blank, which is the same stack with a layer of HfO₂, less this stack's. The blank's layer has as many cations as this one. What HSE06 adds to the blank is taken from a blank with eight. No cell was tested for whether bonds still join the silica to the hafnia.", "check_against_measurements": "At this dose the method failed its check. With La, Al and Y, mean shifts from the blank were 0.37 V off, where predicting no shift gives 0.29, though the three came out in the measured order. From the stack with no layer, which wasn't the check's zero, they were 0.20 V off. The measured values were interpolated or scaled from other doses, and the other elements and quantities are unchecked at this one. No measured shift was compared for Ag. Measured with Sr alone, in other stacks: the most negative of five caps of unknown dose (Kirsch et al., Applied Physics Letters, 2008), whose shifts were 0.25 to 0.6 V in size (Sivasubramani et al., VLSI Symposium 2007).", "limits": "There is no silicon channel, gate metal or fixed charge, and the layer was put at the interface by hand. The potentials have no explicit long-range electrostatics. PET-MAD's energies favour large dipoles more than r²SCAN's do, so it probably exaggerates differences between layers. The slab's free faces can set its gap. The melt's height is fixed by an assumed volume for each oxide, which the added thickness mostly repeats.", "note": "This is one small glass. Its step scatters from glass to glass by 0.6 to 1.2 V, depending on the layer, so only the mean of many is a prediction. A state's shares are as the DFT code divides it among the atoms, and another division would give other shares.", "zero_of_the_shifts": "The blank only adds HfO₂ to HfO₂, which should shift nothing, yet its vacuum step lies 0.41 ± 0.05 V from that of the stack with no layer, for an unknown cause. So the zero of these shifts is unsure by about that much, and those from the blank were mostly more negative than the measured ones.", "threshold_shift_of_all_cells_V": {"mean": -1.502, "standard_error": 0.084, "cells": 121, "mean_from_the_stack_with_no_layer": -1.075}, "r2SCAN": {"vacuum_step_hafnia_less_silica_eV": -0.506, "slab_gap_eV": 2.819, "highest_filled_state_shares": {"O": 0.45, "Si": 0.01, "Hf": 0.02, "Ag": 0.52, "Sr": 0.01}, "lowest_empty_state_shares": {"O": 0.43, "Si": 0.03, "Hf": 0.03, "Ag": 0.41, "Sr": 0.1}, "threshold_shift_V": -2.285, "largest_force_left_eV_per_angstrom": 1.632, "dopants": {"Ag": {"effective_coordination_number": 2.64, "oxygen_bond_angstrom": 2.237, "share_of_its_oxygens_on_Si": 0.53, "share_of_its_oxygens_on_Hf": 0.6}, "Sr": {"effective_coordination_number": 4.89, "oxygen_bond_angstrom": 2.496, "share_of_its_oxygens_on_Si": 0.36, "share_of_its_oxygens_on_Hf": 0.73}}, "Si_O_Si_bridges": 42, "oxygens_on_one_Si": 12, "O_O_bonds": 0}, "structure_from_the_learned_potentials": {"cell_angstrom": [10.5, 10.5, 30.0], "elements": "O O O O O O Si O O O O Si O Si O O O O O O Si Si O O O Si O O Si Si O O Si O O O Si Si O O O Si O Si O Si O O O O O Si Si Si O O Si Si O Si O Si O Si O O O Si O O O Si O Hf Hf O O Hf O Hf Hf O O Hf O O Hf O O O O O Hf Hf Hf O O O O O O Hf O Hf O O O Hf O Hf O Hf Hf Hf O O Hf O O O O O O Hf O O O O O O O O Hf O O O Hf Hf O O Hf Hf O O Ag Sr Ag O O O O Sr Ag Sr Sr Sr Ag Sr Ag O O O Ag O O", "tags": "011100101001001010101011100101000010110010110100011001110010010011011101122211221122222221111111222122221222111221111121211112221121122121222111111111111111111111111", "positions_angstrom": [[5.513, 0.102, 5.518], [10.002, 0.948, 10.093], [10.477, 6.245, 12.066], [5.356, 6.935, 10.685], [1.048, 9.253, 6.282], [4.401, 6.578, 8.407], [4.328, 3.266, 9.647], [0.268, 1.223, 5.477], [5.223, 5.474, 12.865], [9.171, 1.807, 7.463], [7.974, 6.078, 5.349], [0.631, 9.742, 17.796], [6.774, 4.021, 6.328], [9.333, 6.546, 8.091], [4.892, 0.66, 12.609], [2.059, 8.61, 8.596], [8.248, 7.761, 11.785], [5.366, 3.629, 8.409], [9.367, 6.624, 9.687], [2.837, 3.448, 8.969], [4.899, 7.805, 9.367], [8.251, 4.642, 6.128], [4.772, 1.998, 10.476], [8.127, 5.097, 11.438], [4.71, 0.647, 16.028], [6.03, 10.327, 8.532], [4.247, 4.987, 6.364], [6.402, 0.222, 10.024], [10.263, 1.562, 8.616], [2.312, 9.019, 10.096], [8.074, 7.434, 7.536], [4.642, 2.486, 6.11], [9.298, 1.867, 5.843], [9.106, 3.44, 5.406], [1.425, 2.572, 11.065], [2.879, 0.58, 6.017], [5.967, 1.051, 11.428], [1.415, 6.37, 11.305], [4.71, 0.629, 7.992], [7.489, 8.835, 5.422], [4.928, 6.638, 15.234], [4.408, 0.924, 6.402], [1.44, 7.946, 10.923], [5.912, 6.508, 13.953], [7.22, 0.104, 7.479], [4.44, 5.846, 11.497], [5.75, 8.758, 8.295], [9.016, 5.047, 7.517], [2.831, 7.26, 6.461], [0.206, 3.134, 8.897], [1.898, 0.012, 10.502], [1.318, 0.357, 6.398], [1.547, 7.996, 7.188], [1.453, 3.616, 9.795], [2.91, 6.217, 11.982], [1.36, 5.187, 10.186], [7.268, 7.373, 6.103], [4.265, 6.544, 6.785], [7.292, 5.742, 14.183], [5.257, 3.793, 6.796], [1.049, 0.831, 7.935], [7.456, 8.765, 12.801], [5.643, 7.14, 6.142], [7.098, 10.354, 5.867], [6.694, 2.919, 14.558], [3.914, 8.84, 10.176], [0.276, 7.023, 7.471], [0.786, 1.045, 11.154], [6.083, 8.012, 13.351], [4.407, 4.503, 10.673], [8.124, 0.929, 5.205], [9.011, 6.426, 11.278], [5.995, 2.056, 20.789], [0.474, 1.937, 24.364], [0.475, 7.192, 24.362], [5.727, 3.09, 24.786], [0.465, 3.776, 18.584], [7.551, 5.686, 20.613], [9.228, 8.342, 24.787], [9.225, 9.777, 23.258], [2.846, 8.617, 19.27], [9.168, 9.964, 21.169], [2.219, 8.34, 24.788], [7.474, 7.194, 24.367], [7.474, 0.688, 22.778], [3.974, 0.688, 22.776], [2.224, 4.526, 23.266], [5.725, 8.342, 24.795], [9.225, 5.9, 24.736], [6.507, 8.962, 17.039], [4.294, 10.266, 19.068], [7.165, 10.499, 18.965], [4.122, 0.923, 20.663], [6.35, 0.636, 17.076], [5.624, 3.467, 19.344], [7.425, 4.546, 19.017], [7.478, 3.414, 22.971], [3.974, 5.939, 22.78], [0.478, 5.931, 22.783], [9.345, 1.951, 20.307], [0.476, 3.405, 22.973], [3.974, 7.19, 24.367], [5.722, 0.65, 24.732], [2.223, 9.775, 23.257], [8.044, 0.552, 16.116], [0.474, 8.655, 22.964], [2.227, 5.898, 24.737], [5.726, 4.531, 23.261], [4.403, 7.931, 18.055], [3.723, 5.88, 20.495], [5.818, 10.002, 21.139], [5.724, 9.778, 23.263], [9.228, 4.528, 23.264], [7.632, 0.818, 20.716], [1.599, 1.946, 20.54], [8.426, 6.896, 16.491], [0.507, 3.619, 20.468], [3.908, 2.424, 19.394], [2.222, 3.087, 24.794], [2.167, 6.802, 19.633], [3.975, 3.413, 22.976], [0.35, 0.783, 18.272], [2.191, 4.6, 21.152], [5.844, 8.806, 19.315], [5.737, 4.849, 21.105], [9.223, 0.647, 24.731], [3.975, 8.662, 22.978], [0.474, 0.681, 22.779], [9.327, 4.8, 21.113], [6.422, 2.487, 17.798], [7.473, 5.94, 22.783], [4.481, 5.054, 18.83], [7.544, 3.933, 13.179], [9.225, 3.09, 24.791], [5.723, 5.9, 24.735], [0.594, 9.047, 19.302], [7.475, 1.944, 24.36], [8.343, 8.786, 16.112], [7.474, 8.662, 22.976], [2.223, 0.645, 24.729], [3.973, 1.94, 24.362], [0.398, 0.358, 20.475], [2.371, 9.966, 20.98], [2.532, 3.312, 15.508], [9.365, 5.362, 15.344], [8.953, 2.69, 17.812], [0.741, 3.468, 14.576], [7.0, 2.328, 11.83], [4.434, 7.769, 20.505], [9.343, 3.504, 13.813], [10.174, 9.229, 16.657], [4.05, 8.882, 15.908], [7.43, 3.721, 9.744], [4.517, 2.294, 14.345], [8.718, 0.988, 13.757], [2.277, 2.327, 17.715], [0.207, 7.044, 20.767], [6.279, 6.192, 17.323], [3.498, 5.104, 15.456], [7.192, 7.327, 19.609], [8.392, 8.954, 14.134], [2.182, 9.468, 17.406], [2.819, 0.336, 12.782], [0.538, 0.66, 12.674], [7.204, 10.252, 12.27]]}, "structure_after_r2SCAN": {"cell_angstrom": [10.5, 10.5, 30.0], "elements": "O O O O O O Si O O O O Si O Si O O O O O O Si Si O O O Si O O Si Si O O Si O O O Si Si O O O Si O Si O Si O O O O O Si Si Si O O Si Si O Si O Si O Si O O O Si O O O Si O Hf Hf O O Hf O Hf Hf O O Hf O O Hf O O O O O Hf Hf Hf O O O O O O Hf O Hf O O O Hf O Hf O Hf Hf Hf O O Hf O O O O O O Hf O O O O O O O O Hf O O O Hf Hf O O Hf Hf O O Ag Sr Ag O O O O Sr Ag Sr Sr Sr Ag Sr Ag O O O Ag O O", "tags": "011100101001001010101011100101000010110010110100011001110010010011011101122211221122222221111111222122221222111221111121211112221121122121222111111111111111111111111", "positions_angstrom": [[5.513, 0.102, 5.518], [10.054, 0.929, 10.093], [10.704, 6.119, 12.091], [5.48, 6.927, 10.688], [1.048, 9.253, 6.282], [4.401, 6.578, 8.407], [4.306, 3.376, 9.618], [0.268, 1.223, 5.477], [5.294, 5.458, 12.946], [9.171, 1.807, 7.463], [7.974, 6.078, 5.349], [1.701, 8.584, 18.261], [6.774, 4.021, 6.328], [9.333, 6.546, 8.091], [5.115, 0.564, 12.435], [2.059, 8.61, 8.596], [8.338, 7.136, 12.094], [5.366, 3.629, 8.409], [9.374, 6.551, 9.704], [2.837, 3.448, 8.969], [4.95, 7.777, 9.388], [8.251, 4.642, 6.128], [4.616, 2.016, 10.363], [8.692, 4.576, 11.345], [5.798, -0.438, 16.532], [6.03, 10.327, 8.532], [4.247, 4.987, 6.364], [6.407, 0.202, 10.043], [10.263, 1.562, 8.616], [2.362, 9.012, 10.09], [8.074, 7.434, 7.536], [4.642, 2.486, 6.11], [9.298, 1.867, 5.843], [9.106, 3.44, 5.406], [1.454, 2.561, 11.027], [2.879, 0.58, 6.017], [5.815, 1.285, 11.168], [1.582, 6.361, 11.294], [4.71, 0.629, 7.992], [7.489, 8.835, 5.422], [5.545, 5.488, 15.574], [4.408, 0.924, 6.402], [1.506, 7.942, 10.936], [6.309, 5.715, 14.157], [7.22, 0.104, 7.479], [4.604, 5.85, 11.565], [5.75, 8.758, 8.295], [9.016, 5.047, 7.517], [2.831, 7.26, 6.461], [0.205, 3.142, 8.882], [2.008, 0.032, 10.415], [1.318, 0.357, 6.398], [1.547, 7.996, 7.188], [1.451, 3.626, 9.785], [3.066, 6.248, 11.954], [1.468, 5.208, 10.134], [7.268, 7.373, 6.103], [4.265, 6.544, 6.785], [7.57, 4.777, 14.045], [5.257, 3.793, 6.796], [1.049, 0.831, 7.935], [7.987, 8.077, 13.385], [5.643, 7.14, 6.142], [7.098, 10.354, 5.867], [7.752, 1.921, 14.333], [3.952, 8.79, 10.18], [0.276, 7.023, 7.471], [0.886, 1.01, 11.108], [6.701, 7.304, 14.124], [4.513, 4.53, 10.685], [8.124, 0.929, 5.205], [9.248, 6.081, 11.302], [7.161, 0.957, 21.176], [1.696, 0.84, 24.777], [1.697, 6.095, 24.775], [6.949, 1.993, 25.198], [1.703, 2.601, 19.006], [8.765, 4.57, 21.008], [10.451, 7.245, 25.2], [10.448, 8.68, 23.671], [4.009, 7.503, 19.709], [10.357, 8.87, 21.588], [3.442, 7.243, 25.201], [8.696, 6.096, 24.78], [8.696, -0.409, 23.19], [5.196, -0.409, 23.188], [3.447, 3.429, 23.678], [6.947, 7.244, 25.207], [10.447, 4.802, 25.148], [7.618, 7.854, 17.507], [5.494, 9.172, 19.481], [8.364, 9.408, 19.411], [5.252, -0.139, 21.045], [7.427, -0.466, 17.619], [6.807, 2.376, 19.742], [8.634, 3.402, 19.438], [8.7, 2.317, 23.384], [5.197, 4.842, 23.193], [1.7, 4.834, 23.195], [10.578, 0.852, 20.775], [1.698, 2.308, 23.386], [5.196, 6.093, 24.779], [6.944, -0.447, 25.145], [3.446, 8.678, 23.67], [9.079, -0.495, 16.587], [1.697, 7.558, 23.377], [3.45, 4.801, 25.15], [6.948, 3.434, 23.674], [5.536, 6.824, 18.478], [4.935, 4.78, 20.933], [7.04, 8.896, 21.557], [6.946, 8.681, 23.676], [10.451, 3.431, 23.677], [8.821, -0.274, 21.156], [2.88, 0.791, 20.958], [9.286, 5.79, 16.615], [1.756, 2.471, 20.889], [5.099, 1.31, 19.697], [3.445, 1.99, 25.206], [3.363, 5.692, 20.087], [5.197, 2.316, 23.389], [1.453, -0.364, 18.711], [3.426, 3.47, 21.564], [7.028, 7.682, 19.774], [6.947, 3.751, 21.512], [10.446, -0.45, 25.144], [5.198, 7.564, 23.39], [1.696, -0.416, 23.192], [10.566, 3.699, 21.506], [7.571, 1.447, 18.131], [8.696, 4.843, 23.196], [5.676, 3.968, 19.253], [8.309, 3.218, 13.022], [10.447, 1.992, 25.203], [6.945, 4.802, 25.148], [1.739, 7.904, 19.773], [8.697, 0.847, 24.773], [9.356, 7.718, 16.472], [8.696, 7.565, 23.389], [3.446, -0.452, 25.142], [5.196, 0.843, 24.774], [1.592, -0.764, 20.921], [3.573, 8.84, 21.395], [3.37, 1.962, 15.61], [10.009, 4.438, 15.235], [10.132, 1.574, 18.3], [1.622, 2.513, 14.536], [7.042, 2.289, 11.534], [5.614, 6.678, 20.931], [10.202, 3.008, 13.632], [11.19, 8.015, 17.187], [5.069, 7.825, 16.37], [7.628, 3.641, 9.561], [5.652, 1.039, 14.71], [9.421, 0.196, 14.238], [3.432, 1.119, 17.999], [1.319, 5.866, 21.115], [7.179, 5.131, 17.599], [4.272, 3.807, 15.617], [8.37, 6.204, 20.017], [9.204, 8.005, 14.51], [3.258, 8.376, 17.852], [3.01, 0.676, 12.81], [0.749, 0.52, 12.606], [7.697, 9.593, 13.083]]}, "run_times": ["melt and quench of 2 cells with the learned potential PET-MAD, 64 runs (165 atoms): 2,866 to 7,043 s each on 4 vCPUs (AMD EPYC, Intel Xeon).", "r²SCAN relaxation, 124 runs (165 atoms): 115 to 1,288 s each on 16 vCPUs (AMD EPYC, Intel Xeon).", "HSE06 single point, 4 runs (165 atoms): 513 to 999 s each on 16 vCPUs (AMD EPYC, Intel Xeon)."]}